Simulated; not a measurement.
{"step": "Al(Me-amd)I* → AlI* + Me-amd*", "abbreviations": {"Me-amd": "N,N'-dimethylacetamidinate, C4H9N2"}, "face": "Al₃Sc(111)", "about": "Part of a network of reactions for the thermal atomic layer deposition of Al3Sc on itself. The slab was cut from the crystal at rev-vdW-DF2's lattice (a = 4.094 Å), and is 7.3 Å thick, with its lowest 50% of atoms held and Al and Sc outermost. In rev-vdW-DF2 it had the lowest surface energy of 9 endings of 5 low-index faces that aren't polar, each in its smallest cell, at chemical potentials midway between those of the film's equilibria with its two neighbouring solids. In rev-vdW-DF2's tests of this slab with Cl, CO and an adatom, a finer k-mesh than the energies' moved an energy of adsorption by up to 0.03 eV (2.3%), a wider cell (where the site was the same) by 0.04 eV (2.8%), and more held layers by 0.11 eV (7.6%), where the percentages are of those energies' mean size.", "method": "Plane-wave PAW DFT in our DFT code. rev-vdW-DF2 made the structures and vibrations, from starts that learned potentials proposed, and r²SCAN+rVV10, optB88-vdW and RPBE are single points on those structures. optB88-vdW is close kin to rev-vdW-DF2, so their agreement shows little, and RPBE has no dispersion, so it binds large fragments too weakly. A star marks what is adsorbed. Each fragment is alone in its cell on a clean face, where a film that grows is crowded and rough. Energies are electronic, with no zero-point energy unless they say so. The slab is Al48Sc16, with its lowest 32 atoms held, in a cell of 1.16 nm² by 25 Å, with a dipole correction. Its k-mesh is 2×2 shifted for structures and 3×3 shifted for energies, which are extrapolated from a Gaussian smearing of 0.2 eV. Each energy had a search for lower electronic states. rev-vdW-DF2's also tested for a magnet, and the other methods have spin only where it found one. Wavenumbers are with the slab held still, so by the reduced mass the stretch of a bond to one of its atoms is too low, by up to about half where that atom is much the lighter. Reactants and products are each at their lowest found, and apart, from runs that aren't among those timed here. Atoms count as bonded within 1.22 times the sum of their covalent radii plus 0.1 Å, and hollows of different stacking aren't told apart.", "search": "The learned potential PET-MAD began 32 scans, and refined the lowest. Another learned potential climbed from 32 copies of the lowest tops. DFT tried 2 of the lowest paths, and a lower one may exist. Moves between sites and conformers are taken to be faster than the step. One calculator jumped between all these structures, which is the likely cause of any warning on its trajectory's energy.", "known_errors": ["Against 15 barriers of small molecules on Ru, Rh, Ir and NiAl, derived from measurements (three are those of functionals that match molecular beams, one of them RPBE), the mean absolute error was 0.41 eV (46% of the mean size) in rev-vdW-DF2, 0.50 (55%) in r²SCAN+rVV10, 0.35 (39%) in optB88-vdW and 0.16 (18%) in RPBE. On average rev-vdW-DF2 put the 7 from the gas 0.56 eV (77%) too low, the 5 splittings on the surface 0.29 eV (31%) too low and the 3 recombinations 0.28 eV (22%) too high. In rev-vdW-DF2, 29 differences between them of over 0.2 eV (0.87 on average) were 58% off, and 86% had the right sign. So rev-vdW-DF2 missed our pass mark (0.2 eV and 25%, with differences under 50% off and 85% right in sign). RPBE met it. Trends between faces are barely tested. No measured case had a halogen, a precursor or a large ligand, or was on Mo or a silicide.", "In all 26 whole reactions that were checked against tabulated enthalpies (of metal halides, carbonyls and RuO₄), all four methods put the way from the gaseous precursor to the film too far uphill, by a mean 1.6 to 1.9 eV a molecule (47% to 57% of the mean size). Their spread doesn't show this error, and how it's shared among the steps is unknown.", "A random 162 steps were searched again on PET-MAD alone, about three times as hard and from another seed. In rev-vdW-DF2 its top was over 0.1 eV lower (about 14% of a typical barrier) in 24, and that much higher in 11. Only 10 of the lower ones were converged saddles that lead to the products, and those were at most 0.5 eV lower.", "As a test of the program alone, VASP made r²SCAN+rVV10 single points on the same structures for 1099 steps of smaller fragments without spin. Its barriers differed from our DFT code's by a mean 0.004 eV (0.6% of their mean size), and by at most 0.03."], "outcome": "The top is a saddle that was converged on DFT's forces, with a negative curvature along its mode. DFT relaxations from its two sides gave the structures before and after it. Those could stop at 0.05 eV/Å, so either may be a shelf and no true minimum. It's the highest point of a path of several stages, not all of which DFT followed. The reactants are still whole on both sides of this saddle, so it only changes how they're bound. A further search went on from there towards the products, and its top lies 0.04 eV lower in rev-vdW-DF2.", "top_above_the_reactants_eV": {"rev-vdW-DF2": 0.49, "r²SCAN+rVV10": 0.54, "optB88-vdW": 0.49, "RPBE": 0.74, "range": "0.25 eV, 44% of their mean size (0.05 eV without RPBE)"}, "reaction_energy_eV": {"rev-vdW-DF2": 0.2, "r²SCAN+rVV10": 0.11, "optB88-vdW": 0.2, "RPBE": 0.64, "range": "0.53 eV, 184% of their mean size (0.09 eV without RPBE)", "signs": "agree"}, "rates": {"about": "By transition-state theory, at kT/h over the highest in free energy of the top and the two sides, with no tunnelling, diffusion or count of equivalent paths. Where two fragments meet, a constant is per site, and is to be multiplied by both coverages. The adsorbate's atoms vibrate harmonically on a rigid slab, with imaginary modes and those under 50 cm⁻¹ raised to that, which understates the entropy of what is loosely bound.", "°C": [200, 300, 400], "forward": {"rev-vdW-DF2_zero_point_change_to_the_top_eV": 0.01, "rev-vdW-DF2_prefactor_over_the_top_at_300_°C_per_s": "7.5e+10", "log10_rate_constant_per_s": {"rev-vdW-DF2": [5.5, 6.4, 7.1], "r²SCAN+rVV10": [5.0, 6.0, 6.7], "optB88-vdW": [5.6, 6.5, 7.1], "RPBE": [2.9, 4.2, 5.2], "range": [2.7, 2.3, 1.9], "range_without_RPBE": [0.6, 0.5, 0.4]}}, "backward": {"rev-vdW-DF2_zero_point_change_to_the_top_eV": 0.05, "rev-vdW-DF2_prefactor_over_the_top_at_300_°C_per_s": "1.6e+13", "log10_rate_constant_per_s": {"rev-vdW-DF2": [9.5, 10.2, 10.6], "r²SCAN+rVV10": [8.0, 8.9, 9.6], "optB88-vdW": [9.6, 10.3, 10.7], "RPBE": [11.5, 11.8, 12.1], "range": [3.5, 2.9, 2.5], "range_without_RPBE": [1.6, 1.4, 1.1]}}}, "in_rev-vdW-DF2": {"apart": {"Al(Me-amd)I*": "Al to 2 Al and 1 Sc; I to 1 Sc", "AlI*": "Al to 3 Al", "Me-amd*": "N to 1 Al and 1 Sc (×2); C to 1 Al and 1 Sc"}, "along_the_path": {"before": {"eV_against_the_top_on_the_structures_mesh": -0.37, "parting_Al1–N6_Å": 1.97, "bonded": "Al to 2 Al and 1 Sc; N to 1 Sc"}, "top": {"eV_against_the_top_on_the_structures_mesh": 0.0, "parting_Al1–N6_Å": 1.98, "bonded": "Al to 2 Al and 1 Sc; N to 1 Sc; N to 1 Al"}, "after": {"eV_against_the_top_on_the_structures_mesh": -0.2, "parting_Al1–N6_Å": 2.02, "bonded": "Al to 2 Al and 1 Sc; N to 1 Sc; N to 1 Al"}}, "at_the_top": {"bonds_to_the_slab_Å": {"Al1–Al(s)": [2.54, 3.13], "Al1–Sc(s)": [2.85], "N6–Sc(s)": [2.52], "N12–Al(s)": [2.12]}, "own_bonds_Å": {"Al1–N6": 1.98, "C2–N6": 1.47, "Al1–C7": 2.5, "N6–C7": 1.36, "C7–C8": 1.49, "Al1–N12": 2.41, "C7–N12": 1.34, "N12–C13": 1.47, "Al1–I17": 2.54}, "bader_charge_e": -0.76, "bader_charges_e": {"Al1": 0.96, "C2": 0.31, "N6": -1.39, "C7": 0.93, "C8": 0.01, "N12": -1.38, "C13": 0.3, "I17": -0.73}, "work_function_eV": {"clean": 4.43, "with_it": 3.75}, "d_band_centre_of_the_bonded_atoms_when_clean_eV": 1.95, "largest_move_of_a_slab_atom_Å": 0.26, "wavenumbers_cm-1": "132i 20 26 59 67 77 89 123 141 155 192 212 232 238 290 304 368 381 408 518 534 574 791 925 995 1019 1084 1093 1111 1128 1143 1335 1349 1367 1401 1403 1423 1435 1439 1444 1451 1466 2907 2914 2937 2973 2976 2991 3013 3015 3059", "structure_Å": "Al1 0.00 0.00 2.03; C2 -1.70 2.35 3.06; H3 -1.88 3.43 2.89; H4 -1.64 2.16 4.14; H5 -2.57 1.81 2.66; N6 -0.50 1.89 2.36; C7 0.71 2.25 2.87; C8 0.83 3.21 4.01; H9 1.83 3.64 4.05; H10 0.63 2.68 4.96; H11 0.09 4.01 3.92; N12 1.76 1.61 2.34; C13 3.01 1.59 3.12; H14 3.67 0.82 2.68; H15 3.54 2.55 3.08; H16 2.82 1.31 4.17; I17 0.03 -1.13 4.31; Sc(s) -0.83 1.68 -0.12; Al(s) -2.28 -0.84 0.06; Al(s) 0.71 -0.86 -0.25; Al(s) 2.11 1.63 0.24"}}, "run_times": ["a search for a fragment's poses with the learned potential PET-MAD (81 atoms): 703 s on 16 vCPUs (AMD EPYC).", "a search for a step's saddles with the learned potential PET-MAD, 2 runs (81 atoms): 711 to 1,909 s each on 16 vCPUs (AMD EPYC).", "rev-vdW-DF2 search for a saddle and its ends in our DFT code, with the learned potential PET-MAD choosing the steps, 2 runs (81 atoms): 332 to 879 s each on 16 vCPUs (AMD EPYC).", "rev-vdW-DF2 relaxation of a slab in our DFT code (64 atoms): 17 s on 16 vCPUs (AMD EPYC).", "rev-vdW-DF2 single point on a slab in our DFT code, with a search for lower electronic states, 3 runs (64 to 81 atoms): 14 to 170 s each on 16 vCPUs (AMD EPYC).", "r²SCAN+rVV10 single point on a slab in our DFT code, with a search for lower electronic states, 2 runs (64 to 81 atoms): 59 to 218 s each on 16 vCPUs (AMD EPYC, Intel Xeon).", "optB88-vdW single point on a slab in our DFT code, with a search for lower electronic states, 2 runs (64 to 81 atoms): 23 to 51 s each on 16 vCPUs (AMD EPYC).", "RPBE single point on a slab in our DFT code, with a search for lower electronic states, 2 runs (64 to 81 atoms): 12 to 28 s each on 16 vCPUs (AMD EPYC).", "searches for saddles and their ends with a learned potential, and not DFT (81 atoms): 28 s on one shared H100.", "rev-vdW-DF2 force constants of an adsorbate by finite differences in our DFT code, 3 runs (81 atoms): 271 to 357 s each on 16 vCPUs (AMD EPYC)."]}